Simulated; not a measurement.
{"formula": "Sc2CoPd", "space_group": "P4/mmm", "property": "orbital make-up of the electronic states", "method": {"name": "r²SCAN, with Löwdin's projections of the states", "program": "our DFT code", "known_error": "In our tests on 61 crystals, our DFT code and VASP agreed within 0.05 eV on a centre and 1 point on a share nine times in ten, but another choice of orbitals often changes a share by 10 to 60% of itself, and typically moves a centre by 0.1 eV, or by 0.3 for an early metal's d and 0.7 for a metal's p."}, "notes": ["Our DFT code projects the states on free atoms' orbitals, made orthogonal by Löwdin's method, and our own script averages over energy, so counts and shares are approximate.", "A shell's centre is the mean energy of the middle 80% of its filled states, over all its element's atoms, and its marks are the means around their 10% and 90% points. Its count includes its share of the bonds, so a formally empty shell has one too.", "Energies are from the Fermi level, and states are counted down to −12 eV, or −17 for Sc 3d. A shell may have gaps between its marks, so its centre is a mean and needn't be a level. Weight in a distant band can pull a mark far out, and the centre too.", "Densities of states are of both spins, and are converged to about 5%, except beside narrow peaks and in dips. Those at the Fermi level are averaged over about 0.1 eV, so beside a steep edge they take in its tail.", "The rest of the states lies in shells that aren't named, such as most elements' outer s, or in no orbital, as between the atoms. Most metals' empty p shells aren't projected on, so their neighbours' counts and shares take in part of that weight.", "The d shell of Sc is wide enough to take in part of the neighbours' states, so its weight in the filled states and at the Fermi level can be too high.", "The remaining notes are on the crystal's structure and ground state.", "r²SCAN can give a metal moments that are too large, or that the real one lacks, and can choose the wrong order."], "caution": "The crystal's structure or ground state is in some doubt; see the notes after the results.", "structure": {"cell": {"a": 3.226, "c": 6.434}, "sites": [["Sc", "2g", 0, 0, 0.2369], ["Co", "1c", 0.5, 0.5, 0], ["Pd", "1d", 0.5, 0.5, 0.5]], "relaxed_in": "r²SCAN", "starting_structure": "a calculated one from the Alexandria database"}, "values": {"filled_shells": {"Sc 3d": {"electrons_per_atom": 1.9, "centre_eV": -2.15, "lower_mark_eV": -4.2, "upper_mark_eV": -0.5}, "Co 3d": {"electrons_per_atom": 7.9, "centre_eV": -2.09, "lower_mark_eV": -3.3, "upper_mark_eV": -1.2}, "Pd 4d": {"electrons_per_atom": 9.3, "centre_eV": -3.7, "lower_mark_eV": -4.5, "upper_mark_eV": -2.5}}, "states_at_the_fermi_level_per_eV_per_atom": 0.41, "mean_states_per_eV_per_atom_in_ranges_from_the_fermi_level": {"−1.5 to 0 eV": 0.77, "−0.3 to 0 eV": 0.4, "0 to 0.3 eV": 0.46, "0 to 1.5 eV": 0.87}, "shares_at_the_fermi_level_percent": {"Sc 3d": 51, "Co 3d": 9, "Pd 4d": 7, "the rest": 34}, "states_at_the_fermi_level_per_eV_per_atom_of_its_element": {"Sc 3d": 0.41, "Co 3d": 0.14, "Pd 4d": 0.11}}, "ground_state": {"method": "r²SCAN", "program": "our DFT code", "energy_above_hull_meV_per_atom": 0, "magnetic_order": "ferromagnetic"}, "notes_on_the_results": {"notes": ["Within 1.5 eV of the Fermi level the density of states, per eV and atom and averaged over about 0.1 eV, is highest (1.70) at +1.40 eV. Within 1.5 eV of the Fermi level it is lowest (0.35) at −0.40 eV.", "The remaining notes are on the crystal's structure and ground state.", "Learned potentials relaxed some other structures of this formula and put them higher, and DFT didn't calculate them, so one may still be lower."]}, "run_times": {"this_property": ["Our DFT code, r²SCAN single point with density of states (4 atoms, 726 k-points, 4,000-point k-mesh for the density of states, spin-polarised): 71 s on 4 vCPUs (AMD EPYC)."]}}